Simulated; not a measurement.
{"formula": "La2Ti2O7", "space_group": "Fd-3m", "property": "Seebeck coefficient against doping and temperature", "of": {"carriers": "holes"}, "method": {"name": "Boltzmann equation at a constant relaxation time, on HSE06's bands with spin–orbit coupling, as our own script fitted them to its levels and r²SCAN's", "program": "The DFT code and BoltzTraP2 26.3.1", "known_error": "In our only tests with gaps over 1 eV in r²SCAN, on three oxides and TiCoSb, whose gaps reach 2.2 eV, it fell short of all 14 measured coefficients, typically by a third."}, "notes": ["BoltzTraP2 interpolated the bands from 36 k-points that symmetry leaves distinct, and misses further points near the edges by about 4 meV.", "Each mass is that of one parabolic band with as many holes and the same conductivity or Seebeck coefficient.", "While one sign of carrier conducts, the coefficient depends on how the relaxation time changes with energy, and not on its length. The second set of values has scattering in proportion to the density of states, which in doped crystals missed measurements by more, nearly always falling short, and sometimes had the wrong sign.", "Doping only moves the Fermi level in the static crystal's bands, which is crude at 10²¹ per cm³. Phonon drag and polarons are left out, and whether the crystal can be so doped or so heated isn't calculated.", "The remaining notes are on the crystal's structure and ground state.", "In a wide-gap oxide of Ti, V, Nb, Ta, Mo or W, the gap in r²SCAN is typically 0 to 15% below the measured edge of absorption, by our tests."], "caution": "Some of these results are doubtful; see the notes after them.", "structure": {"origin_choice": 2, "cell": {"a": 10.428}, "sites": [["La", "16c", 0, 0, 0], ["Ti", "16d", 0.5, 0.5, 0.5], ["O", "8a", 0.125, 0.125, 0.125], ["O", "48f", 0.428, 0.125, 0.125]], "relaxed_in": "r²SCAN", "starting_structure": "a calculated one from the Open Quantum Materials Database"}, "values": {"net_doping_per_cm3": [1e+18, 1e+19, 1e+20, 1e+21], "seebeck_coefficient_microvolt_per_K": {"300 K": [607, 412, 242, 128], "600 K": [756, 558, 363, 181], "900 K": [804, 605, 408, 213]}, "seebeck_coefficient_with_scattering_by_density_of_states_microvolt_per_K": {"300 K": [480, 285, 111, 13], "600 K": [628, 431, 238, 80], "900 K": [711, 512, 316, 136]}, "conductivity_over_relaxation_time_1e18_per_ohm_m_s": {"300 K": [0.024, 0.24, 2.3, 18], "600 K": [0.015, 0.15, 1.5, 13], "900 K": [0.01, 0.1, 1.0, 9.3]}, "fermi_level_below_the_valence_band_top_eV": {"300 K": [-0.1, -0.04, 0.02, 0.11], "600 K": [-0.31, -0.19, -0.07, 0.07], "900 K": [-0.54, -0.36, -0.18, 0.01]}, "conductivity_mass_in_electron_masses": {"300 K": [1.2, 1.2, 1.2, 1.6], "600 K": [1.9, 1.9, 1.9, 2.2], "900 K": [2.7, 2.7, 2.7, 3.0]}, "seebeck_mass_in_electron_masses": {"300 K": [2.4, 2.5, 3.0, 4.9], "600 K": [3.8, 3.8, 3.9, 4.1], "900 K": [3.7, 3.7, 3.7, 3.6]}, "highest_power_factor_over_relaxation_time_1e10_W_per_m_K2_s": {"300 K": 29, "600 K": 42, "900 K": 42}, "doping_at_that_power_factor_per_cm3": {"300 K": 1e+21, "600 K": 1e+21, "900 K": 1e+21}, "seebeck_coefficient_at_that_power_factor_microvolt_per_K": {"300 K": 128, "600 K": 181, "900 K": 213}, "gap_of_these_bands_eV": 4.41}, "ground_state": {"method": "r²SCAN", "program": "dft", "energy_above_hull_meV_per_atom": 62, "magnetic_order": "none"}, "notes_on_the_results": {"notes": ["The bands are r²SCAN's, corrected by a fit to HSE06's own levels at 33 k-points. Near the edges the fit misses a point that is left out of it by about 1 meV, on average.", "The bands have a gap of 4.41 eV, against a gap of 3.26 eV in r²SCAN with spin–orbit coupling. HSE06 places f bands only roughly, so these results would be unreliable if the narrow f bands of La lay near a band edge, which this calculation doesn't tell.", "Within 0.3 eV of their top, the valence bands have maxima at Γ (one valley, shared by 2 bands), at Γ (one valley, 0.04 eV lower) and at X (3 valleys, shared by 2 bands, 0.10 eV lower). Valleys with a barrier of under 15 meV between them count as one.", "The highest power factor is sought among the dopings of 10¹⁷ to 10²¹ per cm³ that give the coefficient the carriers' own sign, and leave the Fermi level within 0.5 eV of the gap. At 300, 600 and 900 K it is still rising at one of those limits.", "The remaining notes are on the crystal's structure and ground state.", "The crystal lies 62 meV per atom above another structure of this formula, a measured one (COD 1001022) in space group P2_1."]}, "run_times": {"this_property": ["r²SCAN+SOC single point with band energies, 4 runs (22 atoms, 3×3×3 k-mesh): from 10 s (bands at 7 k-points) to 59 s (bands at 47 k-points) on 16 vCPUs (Intel Xeon), summing to 1.9 min.", "Gaussian-process model of a hybrid's correction to the bands, 3 runs: 1 s each on 4 vCPUs (AMD EPYC), summing to 3 s.", "HSE06+SOC single point with band energies, 3 runs (22 atoms, 16 k-points, light settings): from 1.8 min (bands at 9 k-points) to 2.2 min (bands at 12 k-points) on 32 vCPUs (Intel Xeon), summing to 6.2 min.", "BoltzTraP2, band interpolation and Boltzmann transport (22 atoms, 23 bands, 36 irreducible k-points): 4 s on 4 vCPUs (AMD EPYC).", "BoltzTraP2, band interpolation and search for valleys (22 atoms, 23 bands, 36 irreducible k-points): 2 s on 4 vCPUs (AMD EPYC).", "Together these used 3.8 vCPU-hours."]}}